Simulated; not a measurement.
{"series": "Crystals of M(tmeda)(C3H9SSi)2 (tmeda is CN(C)CCN(C)C; C3H9SSi is C[Si](C)(C)[S-])", "what_changes": "the metal M, or the crystal's form", "about": "These values are gathered from the members' own records, and the series may have further members that aren't given here. A pair of members is compared in the methods that have both. The methods disagree on it if two put it in opposite orders, each by more than any stated margin, and it's otherwise too close to tell if one is within that margin. Signs are counted likewise. A percentage is null where the mean size is within the margin. Agreement between methods doesn't show that they're right.", "quantities": [{"quantity": "the static energy of sublimation, in kJ/mol", "methods_and_checks": ["Plane-wave PAW DFT in VASP 6.6.1, at 520 eV, without spin–orbit coupling. rev-vdW-DF2 relaxed the crystal, with its cell and in its starting symmetry unless a mode at Γ proved clearly unstable, and the free molecule. r²SCAN-D4, r²SCAN+rVV10 and, in all but the dearest crystals, PBE0-D4 are single points on those structures. The compound is taken to stay this crystal and to evaporate whole: melting, other crystal forms, the loss of a ligand and decomposition weren't calculated, so a value doesn't show that it can be sublimed. In a check against measurements, rev-vdW-DF2 met our marks for enthalpies and temperatures, but missed our mark for changes between like compounds. They're mostly halides, carbonyls, cyclopentadienyls and β-diketonates, with no amide or alkoxide. Some vibrations, single points and gases' shapes were redone after its first scores. On 69 measured crystals the enthalpy's mean error was 13% in rev-vdW-DF2, 13% in r²SCAN-D4, 19% in r²SCAN+rVV10 and 11% in PBE0-D4, with biases of +8%, +3%, +17% and +3%. Part of that is the measurements', as two of one compound differ by 13% on average, in the 39 that have several. In rev-vdW-DF2 the change between 92 like pairs was off by 14 kJ/mol (81% of its mean size), with the right sign in 40 of the 53 changes of 10 kJ/mol or more. On 29, the kelvins at which a measured pressure is reached were off by 8%, 12%, 8% and 12%, in that order of methods, and the pressures by a mean 1.0, 1.6, 1.0 and 1.7 powers of ten. For the 16 metal-organics, hypothetical packings included, log10 of the calculated pressure over the measured one averaged +1.2, +1.9, +0.1 and +2.4, and 9 M(acac)3's entropies of sublimation were 12 to 20% too high, which r²SCAN+rVV10's high enthalpies offset. Hypothetical packings were off by 24% in 25 enthalpies and 15% in 6 temperatures, in rev-vdW-DF2. The worst temperature, ZrBr4's, was off by -44%."], "members": [{"member": "Co(tmeda)(C3H9SSi)2 in C2/c, COD 4316319", "rev-vdW-DF2": 140.6, "r²SCAN-D4": 128.2, "r²SCAN+rVV10": 143.1, "PBE0-D4": 129.4}, {"member": "Zn(tmeda)(C3H9SSi)2 in C2/c, COD 4075811", "rev-vdW-DF2": 138.8, "r²SCAN-D4": 125.6, "r²SCAN+rVV10": 140.5, "PBE0-D4": 124.3}], "agreement": {"margin": 2.0, "all methods": {"on_each_member's_sign": {"agree": 2, "disagree": 0}, "on_each_pair's_order": {"agree": 0, "disagree": 0, "too_close_to_tell": 1}}, "r²SCAN-D4 against rev-vdW-DF2": {"on_each_member's_sign": {"agree": 2, "disagree": 0}, "on_each_pair's_order": {"agree": 0, "disagree": 0, "too_close_to_tell": 1}, "mean_difference": -12.8, "mean_absolute_difference_as_percent_of_the_mean_size": 9.2, "mean_absolute_difference_in_changes_between_members_as_percent_of_their_mean_size": null}, "r²SCAN+rVV10 against rev-vdW-DF2": {"on_each_member's_sign": {"agree": 2, "disagree": 0}, "on_each_pair's_order": {"agree": 0, "disagree": 0, "too_close_to_tell": 1}, "mean_difference": 2.1, "mean_absolute_difference_as_percent_of_the_mean_size": 1.5, "mean_absolute_difference_in_changes_between_members_as_percent_of_their_mean_size": null}, "PBE0-D4 against rev-vdW-DF2": {"on_each_member's_sign": {"agree": 2, "disagree": 0}, "on_each_pair's_order": {"agree": 0, "disagree": 0, "too_close_to_tell": 1}, "mean_difference": -12.9, "mean_absolute_difference_as_percent_of_the_mean_size": 9.2, "mean_absolute_difference_in_changes_between_members_as_percent_of_their_mean_size": null}}}]}